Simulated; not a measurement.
{"formula": "Y2CuPdO6", "space_group": "P2_1/c", "property": "band gap and magnetic moments under pressure", "method": {"name": "r²SCAN, from cells of slightly less and more volume with the shape and atoms relaxed, at 0 K", "program": "dft", "known_error": "In our tests of r²SCAN on nine mostly stiff crystals without moments, the gap's dE/d ln V was on average 1.0 eV from the measured one and its dE/dP 7 meV per GPa, though a soft crystal's error per GPa can be many times that, and those tests say nothing of a magnet's slopes."}, "notes": ["The remaining notes are on the crystal's structure and ground state.", "r²SCAN binds monovalent Cu in oxides too weakly against divalent Cu and the metal, by about 0.1 eV for each Cu atom in our test against measurement. So it makes Cu₂O unstable against CuO and Cu, though the real one is stable.", "r²SCAN can choose the wrong magnetic order, or give one to a crystal that really has none."], "caution": "Some of these results are doubtful; see the notes after them.", "values": {"gap_slope_with_pressure_meV_per_GPa": -5.1, "gap_slope_with_log_volume_eV": 0.94, "least_direct_gap_slope_with_log_volume_eV": 0.67, "log_moment_slope_with_log_volume": 0.06, "hydrostatic_bulk_modulus_GPa": 186}, "structure": {"cell": {"a": 5.313, "b": 5.798, "c": 9.044, "beta": 125.6}, "sites": [["Y", "4e", 0.2726, 0.0825, 0.7503], ["Cu", "2a", 0, 0, 0], ["Pd", "2d", 0.5, 0, 0.5], ["O", "4e", 0.1242, 0.0451, 0.2445], ["O", "4e", 0.2427, 0.684, 0.0562], ["O", "4e", 0.3775, 0.1957, 0.0549]], "relaxed_in": "r²SCAN", "starting_structure": "a calculated one from the Alexandria database"}, "ground_state": {"method": "r²SCAN", "program": "dft", "energy_above_hull_meV_per_atom": 45, "band_gap_eV": 0.18, "magnetic_order": "ferromagnetic"}, "notes_on_the_results": {"notes": ["With 1% less and more volume (steps of 0.01 in ln V), and the shape and atoms relaxed, in the same magnetic order, the pressure changes by +1.90 and −1.82 GPa, which is a bulk modulus of 186 GPa. Each 1% of volume changes a by 0.43%, b by 0.27% and c by 0.33%, and the angles too.", "The r²SCAN gap changes by −9 meV when squeezed and by +10 meV when stretched, so dE/d ln V is 0.94 eV and dE/dP is −5.1 meV per GPa.", "The least direct gap changes by −7 meV when squeezed and by +7 meV when stretched, so its dE/d ln V is 0.67 eV and its dE/dP is −3.6 meV per GPa.", "The integral of the spin density's size, which is 0.11 μB per atom, changes by −0.06% when squeezed and by +0.06% when stretched, so d ln m/d ln V is 0.06. The net moment doesn't change.", "In this method a strain lowers the structure's energy, so it is mechanically unstable, and these results are for it with its symmetry kept.", "A slope of under 1 eV in the volume is within the method's error, so even its sign is unsure.", "The remaining notes are on the crystal's structure and ground state.", "Without a U, the gap in r²SCAN of a compound with moments on an open d shell can be several times too narrow."]}, "run_times": {"this_property": ["r²SCAN relaxation in a fixed cell, 7 runs (20 atoms, 180 k-points, spin-polarised): from 17 s (2 steps) to 36 s (4 steps) on 16 vCPUs (AMD EPYC), summing to 3.1 min.", "r²SCAN single point with band energies, 3 runs (20 atoms, 180 k-points, spin-polarised): from 24 s to 27 s (both of those: bands at 183 k-points) on 16 vCPUs (AMD EPYC), summing to 76 s.", "Together these used 70 vCPU-minutes."]}}